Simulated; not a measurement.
{"formula": "W2Cr3B4", "space_group": "P2_1/c", "property": "electric field gradients and quadrupole couplings", "method": {"name": "r²SCAN", "program": "dft", "known_error": "In our tests on 74 crystals, none a known magnet or with a U, 83 quadrupole couplings lay typically 10% from the measured ones, but small ones can be far off, and in four salts with nearly degenerate d orbitals Fe's Mössbauer splittings were mostly 1.6 to 3 times too large."}, "notes": ["The gradients are for atoms at rest. Vzz is the tensor's principal value of largest size. A coupling is the size of eQVzz/h, for the isotope's tabulated quadrupole moment Q (Stone, IAEA, INDC(NDS)-0833, 2021). A site's number counts its element's sites in the structure's order.", "Spin–orbit coupling is left out, which can move the gradients at and beside W. In our tests it moved some heavy elements' by next to nothing, and Bi's in Bi₂Se₃ by over half.", "We haven't compared a gradient at W with measurement, so the known error doesn't cover it.", "The gradients are those of the magnetic state, whose order, uneven filling of the orbitals or slight distortion can give a site a gradient or an asymmetry that the structure's symmetry forbids. Where it makes a site's atoms differ, the largest is given. An NQR line leaves out the hyperfine field of that order, which would split it.", "The remaining notes are on the crystal's structure and ground state.", "r²SCAN puts the magnetic metals Cr, Fe and Co too low in energy beside many of their compounds, so one that has been made can seem unstable, most of all where that element is among its competing phases."], "caution": "Some of these results are doubtful; see the notes after them.", "structure": {"cell": {"a": 5.651, "b": 5.68, "c": 5.581, "beta": 107.18}, "sites": [["W", "4e", 0.3044, 0.1706, 0.4168], ["Cr", "2a", 0, 0, 0], ["Cr", "4e", 0.2533, 0.6787, 0.2482], ["B", "4e", 0.0026, 0.1158, 0.6173], ["B", "4e", 0.424, 0.5345, 0.6192]], "relaxed_in": "r²SCAN", "starting_structure": "a guess, made by putting other elements into another crystal's structure, and relaxing or resizing it with learned potentials"}, "values": {"sites": {"W": {"Vzz_1e21_V_per_m2": 11.1, "asymmetry": 0.32}, "Cr1": {"Vzz_1e21_V_per_m2": -1.41, "asymmetry": 0.63, "isotope": "53Cr", "quadrupole_coupling_size_MHz": 5.12, "highest_NQR_line_MHz": 2.72}, "Cr2": {"Vzz_1e21_V_per_m2": 1.71, "asymmetry": 0.94, "isotope": "53Cr", "quadrupole_coupling_size_MHz": 6.19, "highest_NQR_line_MHz": 3.52}, "B1": {"Vzz_1e21_V_per_m2": 0.29, "asymmetry": 0.95, "Vzz_axis": "at 22° to its shortest bond (to B)", "isotope": "11B", "quadrupole_coupling_size_MHz": 0.284, "highest_NQR_line_MHz": 0.162}, "B2": {"Vzz_1e21_V_per_m2": -0.44, "asymmetry": 0.97, "Vzz_axis": "at 73° to its shortest bond (to B)", "isotope": "11B", "quadrupole_coupling_size_MHz": 0.434, "highest_NQR_line_MHz": 0.248}}}, "ground_state": {"method": "r²SCAN", "program": "dft", "energy_above_hull_meV_per_atom": 7, "magnetic_order": "antiferromagnetic"}, "notes_on_the_results": {"notes": ["By Löwdin's projections, B1's p orbital along the axis of Vzz holds 0.86 electrons, and the two across it 0.92 each on average; B2's p orbital along the axis of Vzz holds 0.94 electrons, and the two across it 0.88 each on average. These counts move charge from anions to cations, so they compare only between sites with like neighbours, and to about 0.03 electron. In our tests an imbalance of under 0.2 electron followed the gradient poorly.", "At W, Cr1 and Cr2, a coarser mesh of k-points may change the gradient by up to a quarter, or by 0.04 × 10²¹ V/m² where it is small.", "Where the asymmetry is near 1, Vzz's sign and axis say little.", "The remaining notes are on the crystal's structure and ground state.", "DFT often gives a metal weak moments that the real one lacks, so this one's may not be real."]}, "run_times": {"this_property": ["r²SCAN single point with electric field gradients, 2 runs (36 atoms, spin-polarised): 2.4 min (144 k-points) and 4.0 min (324 k-points) on 16 vCPUs (AMD EPYC).", "r²SCAN single point (36 atoms, 270 k-points, spin-polarised): 4.7 min on 16 vCPUs (AMD EPYC).", "Together these used 3.0 vCPU-hours."]}}